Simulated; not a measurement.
{"material": "amorphous SiO₂/largely crystalline HfO₂ with an oxide layer of 50% Nb and 50% Sc, at 10.9×10¹⁴ cations/cm²", "family": "thinner and thicker dipole layers between amorphous silica and largely crystalline hafnia", "design": {"dopant": "Nb", "codopant": "Sc", "share": 50, "cations": 12}, "added_cations_1e14_per_cm2": {"Nb": 5.44, "Sc": 5.44}, "method": "Learned potentials made this structure. NEP89 quenched the two films, and PET-MAD relaxed them, and then, with every mass set to 25 u, melted the middle of the stack at 5000 K, held it at 3200 K for 4.5 ps, cooled it to 1400 K in 9 ps and then to 100 K, and relaxed it. r²SCAN at 500 eV (PAW, Γ point, dipole correction) then relaxed it for up to 12 steps, towards 0.12 eV/Å. Atoms tagged 0 stayed where the potentials put them, and those tagged 2 moved as one body. The undoped stacks' and crystalline oxides' values were calculated beforehand in the DFT code, with the same PAW files. A threshold shift is the vacuum step of a blank, which is the same stack with a layer of HfO₂, less this stack's. The blank's layer has as many cations as this one. What HSE06 adds to the blank is taken from a blank with eight. No cell was tested for whether bonds still join the silica to the hafnia.", "check_against_measurements": "At this dose the method failed its check. With La, Al and Y, mean shifts from the blank were 0.37 V off, where predicting no shift gives 0.29, though the three came out in the measured order. From the stack with no layer, which wasn't the check's zero, they were 0.20 V off. The measured values were interpolated or scaled from other doses, and the other elements and quantities are unchecked at this one. No measured shift was compared for Nb. Measured with Sc alone, in other stacks: −0.05 V for a whole film of its oxide, with fixed charge taken out (Adachi et al., ECS Transactions 11(4), 157, 2007).", "limits": "There is no silicon channel, gate metal or fixed charge, and the layer was put at the interface by hand. The potentials have no explicit long-range electrostatics. PET-MAD's energies favour large dipoles more than r²SCAN's do, so it probably exaggerates differences between layers. The slab's free faces can set its gap. The melt's height is fixed by an assumed volume for each oxide, which the added thickness mostly repeats.", "note": "This is one small glass. Its step scatters from glass to glass by 0.6 to 1.2 V, depending on the layer, so only the mean of many is a prediction. A state's shares are as the DFT code divides it among the atoms, and another division would give other shares.", "zero_of_the_shifts": "The blank only adds HfO₂ to HfO₂, which should shift nothing, yet its vacuum step lies 0.41 ± 0.05 V from that of the stack with no layer, for an unknown cause. So the zero of these shifts is unsure by about that much, and those from the blank were mostly more negative than the measured ones. This layer's mean shift is negative from the blank and positive from the stack with no layer, so the calculation doesn't show which way it moves a threshold.", "threshold_shift_of_all_cells_V": {"mean": -0.199, "standard_error": 0.065, "cells": 128, "mean_from_the_stack_with_no_layer": 0.211}, "r2SCAN": {"vacuum_step_hafnia_less_silica_eV": -0.351, "slab_gap_eV": 3.433, "highest_filled_state_shares": {"Si": 0.0, "O": 0.94, "Hf": 0.02, "Nb": 0.02, "Sc": 0.02}, "lowest_empty_state_shares": {"Si": 0.0, "O": 0.31, "Hf": 0.03, "Nb": 0.64, "Sc": 0.02}, "threshold_shift_V": -0.694, "largest_force_left_eV_per_angstrom": 0.08, "dopants": {"Nb": {"effective_coordination_number": 4.69, "oxygen_bond_angstrom": 1.927, "share_of_its_oxygens_on_Si": 0.23, "share_of_its_oxygens_on_Hf": 0.42}, "Sc": {"effective_coordination_number": 4.71, "oxygen_bond_angstrom": 2.056, "share_of_its_oxygens_on_Si": 0.38, "share_of_its_oxygens_on_Hf": 0.38}}, "Si_O_Si_bridges": 40, "oxygens_on_one_Si": 15, "O_O_bonds": 0}, "structure_from_the_learned_potentials": {"cell_angstrom": [10.5, 10.5, 31.0], "elements": "Si O O Si Si Si Si O O Si Si O Si O O O O O O Si O O Si O O O O Si O Si O Si O O O O O O Si O O O Si O Si O Si Si O Si O Si Si O O Si O O O O O O O Si O Si O O O O O O O O O Hf Hf Hf O O O Hf O Hf O Hf O Hf Hf Hf O O O Hf O O Hf Hf O O Hf Hf O O O Hf O O Hf O O Hf O O O O O Hf Hf O O Hf O O Hf O O Hf Hf O O O O O O O O O O O Hf O O O Nb O O O O O O Nb Sc O O Nb Nb Nb O O Sc O O Sc Sc O Sc O O O Sc Nb O O O O O O O O", "tags": "000110000011010101110110011001011111011101001111100011011110010010101010121212222212222122112112112121211122111211212122112212222111211211211122111111111111111111111111111111111111", "positions_angstrom": [[0.76, 0.581, 6.139], [4.452, 4.374, 8.305], [8.65, 3.185, 7.028], [6.134, 0.604, 13.862], [0.597, 3.164, 12.2], [4.683, 7.5, 6.838], [5.706, 1.906, 6.231], [0.191, 9.733, 6.845], [2.17, 0.05, 5.486], [8.631, 1.666, 6.439], [6.773, 6.941, 11.017], [5.263, 6.464, 11.403], [9.533, 9.768, 7.988], [3.031, 5.616, 12.591], [4.379, 6.017, 6.225], [1.675, 2.334, 11.294], [1.183, 1.844, 7.064], [1.837, 0.719, 9.331], [0.951, 2.933, 13.734], [8.819, 1.132, 12.567], [5.341, 3.475, 5.967], [5.7, 10.348, 9.763], [10.402, 10.469, 14.948], [3.704, 10.429, 7.741], [3.813, 7.754, 8.194], [6.865, 8.547, 11.354], [0.901, 7.064, 12.727], [9.352, 4.511, 7.632], [2.787, 3.875, 6.328], [4.464, 5.166, 11.999], [4.206, 8.718, 5.848], [3.981, 3.358, 17.913], [10.213, 9.92, 9.479], [2.814, 2.349, 17.282], [9.485, 2.593, 11.944], [8.042, 0.406, 11.298], [7.197, 1.58, 5.688], [7.854, 5.892, 11.574], [4.971, 3.593, 9.62], [6.518, 3.509, 9.959], [8.646, 0.603, 7.681], [4.033, 4.191, 10.76], [1.56, 3.396, 7.275], [2.054, 3.38, 8.821], [2.635, 7.714, 9.351], [5.648, 0.296, 12.328], [1.659, 6.025, 11.807], [2.298, 2.157, 9.837], [1.392, 8.353, 8.499], [7.62, 7.162, 7.987], [9.89, 1.242, 5.446], [4.726, 0.668, 8.771], [6.573, 10.128, 11.17], [2.583, 9.045, 10.389], [8.622, 8.436, 7.984], [1.33, 9.686, 9.493], [6.981, 6.826, 9.407], [4.027, 1.965, 9.678], [9.236, 0.342, 16.053], [9.582, 4.357, 9.228], [0.354, 4.46, 6.996], [2.058, 6.668, 19.635], [4.675, 0.869, 5.511], [4.265, 4.461, 6.68], [1.251, 0.82, 15.516], [3.661, 10.243, 6.116], [2.196, 6.451, 10.267], [8.454, 5.859, 7.403], [0.665, 4.683, 11.666], [5.608, 1.663, 7.848], [5.312, 4.273, 12.99], [6.298, 7.531, 7.1], [10.072, 5.227, 21.821], [6.504, 1.635, 25.552], [6.759, 0.061, 17.026], [5.066, 1.634, 24.026], [6.118, 1.554, 20.216], [10.321, 5.129, 24.022], [6.178, 10.383, 23.74], [8.949, 5.128, 25.49], [3.652, 6.889, 23.547], [10.316, 1.633, 24.023], [9.927, 10.378, 19.9], [5.064, 8.635, 24.032], [3.65, 10.387, 23.544], [7.651, 10.382, 25.124], [8.91, 3.374, 23.539], [3.419, 6.872, 21.381], [7.654, 6.882, 25.125], [7.655, 3.379, 25.122], [5.784, 8.454, 18.105], [2.305, 5.155, 21.683], [3.693, 8.639, 25.504], [0.803, 5.139, 20.214], [9.76, 3.355, 19.952], [8.904, 6.884, 23.54], [3.401, 10.388, 21.386], [8.652, 10.299, 21.469], [1.252, 8.634, 25.551], [7.564, 5.254, 21.733], [2.401, 6.884, 25.129], [8.458, 3.41, 21.494], [6.187, 3.382, 23.731], [8.15, 1.815, 18.188], [7.5, 1.565, 21.7], [0.723, 1.667, 20.238], [0.938, 3.381, 23.731], [6.51, 5.13, 25.552], [9.567, 3.304, 17.844], [4.804, 10.394, 19.946], [0.163, 8.915, 14.861], [2.403, 3.382, 25.126], [2.041, 0.129, 19.642], [2.276, 8.652, 21.284], [0.93, 6.884, 23.738], [4.747, 8.658, 21.873], [0.928, 10.385, 23.738], [8.73, 7.006, 21.474], [2.399, 10.385, 25.128], [8.945, 8.634, 25.495], [7.448, 8.59, 21.593], [5.994, 8.655, 20.08], [3.694, 1.634, 25.501], [3.659, 3.38, 23.543], [3.366, 3.373, 21.393], [6.179, 6.885, 23.741], [1.258, 5.131, 25.552], [10.315, 8.634, 24.024], [5.07, 5.131, 24.028], [4.388, 2.973, 19.494], [4.848, 6.877, 20.001], [9.992, 8.661, 21.947], [8.901, 10.384, 23.538], [4.796, 4.987, 21.807], [10.022, 1.611, 21.888], [6.505, 8.633, 25.554], [8.474, 8.628, 18.025], [0.267, 1.681, 18.161], [1.252, 1.637, 25.553], [4.83, 1.71, 21.822], [1.095, 8.659, 19.585], [10.322, 5.271, 18.368], [3.698, 5.133, 25.496], [8.944, 1.628, 25.497], [8.227, 5.154, 15.566], [7.925, 5.066, 17.735], [1.812, 3.415, 19.945], [0.314, 9.586, 17.786], [7.499, 6.815, 19.693], [8.414, 3.275, 15.987], [7.332, 10.376, 19.79], [8.877, 6.655, 18.205], [6.161, 5.264, 20.303], [10.029, 7.224, 19.817], [1.643, 6.562, 16.133], [9.01, 10.395, 17.97], [2.972, 6.81, 17.318], [5.349, 9.319, 16.52], [9.114, 6.804, 16.301], [9.371, 5.457, 14.182], [5.09, 3.836, 14.849], [5.976, 9.7, 14.65], [3.902, 10.353, 16.734], [6.923, 1.938, 16.522], [8.309, 4.212, 10.696], [3.139, 3.876, 15.091], [0.252, 7.005, 14.622], [2.28, 1.618, 21.668], [10.041, 0.476, 13.396], [2.496, 8.529, 18.088], [2.032, 0.233, 17.509], [1.72, 2.821, 15.518], [6.485, 5.315, 15.147], [0.469, 3.78, 16.363], [3.553, 4.945, 17.828], [5.536, 1.821, 14.758], [4.276, 7.509, 16.237], [7.652, 1.26, 13.68], [5.364, 3.147, 17.046], [6.93, 3.416, 20.083]]}, "structure_after_r2SCAN": {"cell_angstrom": [10.5, 10.5, 31.0], "elements": "Si O O Si Si Si Si O O Si Si O Si O O O O O O Si O O Si O O O O Si O Si O Si O O O O O O Si O O O Si O Si O Si Si O Si O Si Si O O Si O O O O O O O Si O Si O O O O O O O O O Hf Hf Hf O O O Hf O Hf O Hf O Hf Hf Hf O O O Hf O O Hf Hf O O Hf Hf O O O Hf O O Hf O O Hf O O O O O Hf Hf O O Hf O O Hf O O Hf Hf O O O O O O O O O O O Hf O O O Nb O O O O O O Nb Sc O O Nb Nb Nb O O Sc O O Sc Sc O Sc O O O Sc Nb O O O O O O O O", "tags": "000110000011010101110110011001011111011101001111100011011110010010101010121212222212222122112112112121211122111211212122112212222111211211211122111111111111111111111111111111111111", "positions_angstrom": [[0.76, 0.581, 6.139], [4.452, 4.374, 8.305], [8.65, 3.185, 7.028], [6.153, 0.794, 13.756], [0.585, 3.263, 12.142], [4.683, 7.5, 6.838], [5.706, 1.906, 6.231], [0.191, 9.733, 6.845], [2.17, 0.05, 5.486], [8.631, 1.666, 6.439], [6.746, 6.991, 11.009], [5.213, 6.536, 11.31], [9.533, 9.768, 7.988], [3.016, 5.684, 12.534], [4.379, 6.017, 6.225], [1.678, 2.387, 11.296], [1.183, 1.844, 7.064], [1.823, 0.735, 9.351], [0.897, 3.093, 13.681], [8.844, 1.225, 12.473], [5.341, 3.475, 5.967], [5.717, 10.341, 9.727], [10.489, 10.678, 14.851], [3.704, 10.429, 7.741], [3.813, 7.754, 8.194], [6.854, 8.596, 11.351], [0.911, 7.182, 12.629], [9.352, 4.511, 7.632], [2.787, 3.875, 6.328], [4.442, 5.234, 11.936], [4.206, 8.718, 5.848], [4.005, 3.635, 17.789], [10.214, 9.916, 9.478], [2.821, 2.631, 17.184], [9.488, 2.683, 11.839], [8.074, 0.435, 11.239], [7.197, 1.58, 5.688], [7.802, 5.935, 11.59], [4.966, 3.597, 9.621], [6.513, 3.522, 9.949], [8.646, 0.603, 7.681], [4.014, 4.206, 10.738], [1.56, 3.396, 7.275], [2.054, 3.38, 8.821], [2.637, 7.74, 9.334], [5.663, 0.447, 12.226], [1.648, 6.099, 11.75], [2.3, 2.172, 9.847], [1.407, 8.39, 8.476], [7.62, 7.162, 7.987], [9.89, 1.242, 5.446], [4.726, 0.668, 8.771], [6.592, 10.178, 11.139], [2.583, 9.055, 10.385], [8.622, 8.436, 7.984], [1.332, 9.699, 9.494], [7.0, 6.834, 9.409], [4.028, 1.965, 9.679], [9.3, 0.588, 15.905], [9.582, 4.357, 9.228], [0.354, 4.46, 6.996], [2.104, 6.966, 19.446], [4.675, 0.869, 5.511], [4.265, 4.461, 6.68], [1.325, 1.047, 15.397], [3.661, 10.243, 6.116], [2.192, 6.46, 10.202], [8.454, 5.859, 7.403], [0.653, 4.771, 11.587], [5.608, 1.663, 7.848], [5.342, 4.374, 12.901], [6.298, 7.531, 7.1], [10.071, 5.538, 21.656], [6.491, 1.964, 25.392], [6.879, 0.288, 16.868], [5.053, 1.962, 23.866], [6.141, 1.883, 20.069], [10.308, 5.458, 23.862], [6.165, 10.711, 23.579], [8.936, 5.456, 25.33], [3.639, 7.218, 23.387], [10.303, 1.962, 23.863], [9.954, 10.696, 19.743], [5.05, 8.964, 23.872], [3.637, 10.716, 23.384], [7.638, 10.711, 24.964], [8.897, 3.702, 23.379], [3.438, 7.188, 21.223], [7.641, 7.21, 24.964], [7.642, 3.707, 24.962], [5.866, 8.712, 17.973], [2.298, 5.486, 21.529], [3.68, 8.968, 25.344], [0.823, 5.449, 20.063], [9.784, 3.673, 19.79], [8.891, 7.212, 23.38], [3.409, 10.716, 21.226], [8.666, 10.614, 21.309], [1.239, 8.963, 25.391], [7.558, 5.572, 21.599], [2.388, 7.212, 24.969], [8.471, 3.732, 21.338], [6.174, 3.71, 23.571], [8.159, 2.113, 18.036], [7.504, 1.886, 21.544], [0.736, 1.986, 20.075], [0.924, 3.71, 23.571], [6.497, 5.458, 25.392], [9.572, 3.616, 17.686], [4.827, 10.714, 19.79], [0.284, 9.131, 14.777], [2.39, 3.71, 24.965], [2.067, 0.451, 19.498], [2.294, 8.962, 21.117], [0.917, 7.212, 23.578], [4.749, 8.988, 21.716], [0.915, 10.713, 23.578], [8.749, 7.308, 21.313], [2.386, 10.713, 24.968], [8.932, 8.962, 25.335], [7.462, 8.887, 21.41], [6.005, 8.993, 19.941], [3.681, 1.963, 25.34], [3.646, 3.709, 23.383], [3.364, 3.69, 21.248], [6.166, 7.213, 23.581], [1.244, 5.46, 25.391], [10.302, 8.963, 23.864], [5.057, 5.46, 23.868], [4.407, 3.265, 19.362], [4.88, 7.202, 19.856], [9.994, 8.983, 21.78], [8.888, 10.713, 23.377], [4.788, 5.311, 21.649], [10.022, 1.934, 21.72], [6.492, 8.961, 25.394], [8.552, 8.91, 17.926], [0.27, 1.985, 17.991], [1.239, 1.966, 25.393], [4.829, 2.029, 21.666], [1.111, 8.97, 19.432], [10.366, 5.583, 18.206], [3.685, 5.461, 25.336], [8.931, 1.957, 25.337], [8.216, 5.415, 15.424], [7.993, 5.317, 17.561], [1.836, 3.734, 19.784], [0.37, 9.883, 17.647], [7.559, 7.053, 19.516], [8.404, 3.529, 15.815], [7.357, 10.699, 19.632], [8.92, 6.943, 18.055], [6.174, 5.574, 20.162], [10.076, 7.52, 19.669], [1.669, 6.828, 16.069], [9.029, 10.698, 17.826], [3.005, 7.096, 17.234], [5.402, 9.561, 16.4], [9.086, 7.099, 16.137], [9.403, 5.682, 14.068], [5.098, 4.05, 14.78], [6.027, 9.886, 14.532], [4.011, 10.66, 16.632], [6.957, 2.172, 16.374], [8.283, 4.269, 10.691], [3.13, 4.086, 14.944], [0.275, 7.214, 14.542], [2.274, 1.941, 21.517], [10.091, 0.611, 13.281], [2.549, 8.854, 17.957], [2.111, 0.476, 17.379], [1.716, 3.068, 15.447], [6.471, 5.567, 15.002], [0.46, 4.096, 16.209], [3.614, 5.223, 17.68], [5.559, 2.021, 14.628], [4.295, 7.799, 16.136], [7.677, 1.421, 13.562], [5.371, 3.376, 16.909], [6.956, 3.738, 19.923]]}, "run_times": ["melt and quench of 2 cells with the learned potential PET-MAD, 64 runs (180 atoms): 2,268 to 5,567 s each on 4 vCPUs (AMD EPYC, Intel Xeon).", "r²SCAN relaxation, 128 runs (180 atoms): 93 to 1,139 s each on 16 vCPUs (AMD EPYC, Intel Xeon).", "HSE06 single point, 4 runs (180 atoms): 490 to 1,133 s each on 16 vCPUs (AMD EPYC, Intel Xeon)."]}